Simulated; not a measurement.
{"formula": "Nb2SeS3", "space_group": "R-3m", "property": "Bader charges", "method": {"name": "r²SCAN+rVV10, with Bader's analysis of the density", "program": "our DFT code", "known_error": "In our tests on over 100 crystals, our DFT code's and VASP's mean charges of an element differed by 0.01 e in the median, and by about 0.3 e at most, in perchlorates, where our DFT code's match a calculation with all the electrons."}, "notes": ["Sites are numbered by element in the order of the structure's list, and are given only where an element's atoms differ by 0.05 e or more.", "A Bader charge is not an oxidation state: in a salt it's usually smaller, and in an alloy it also counts how the atoms share the space.", "Our own script averages the atoms' charges, and gives any maximum of the density on a bond between two like atoms of a non-metal or metalloid to those atoms.", "Electrons between the atoms, as in an electride, count as an atom's unless the density has a maximum there."], "values": {"mean_charges_e": {"Nb": 1.77, "Se": -0.73, "S": -0.93}, "charges_of_unlike_sites_e": {"Nb1": 1.84, "Nb2": 1.74}, "mean_basin_volumes_Å3": {"Nb": 12.4, "Se": 26.7, "S": 24.1}}, "structure": {"cell": {"a": 6.792, "c": 18.623}, "sites": [["Nb", "3a", 0, 0, 0], ["Nb", "9e", 0.5, 0, 0], ["Se", "6c", 0, 0, 0.2415], ["S", "18h", 0.1667, 0.8333, 0.0812]], "relaxed_in": "r²SCAN+rVV10", "starting_structure": "a calculated one from the Alexandria database"}, "ground_state": {"method": "r²SCAN+rVV10", "program": "our DFT code", "energy_above_hull_meV_per_atom": 60, "magnetic_order": "none"}, "run_times": {"this_property": ["Our DFT code, r²SCAN+rVV10 single point with Bader charges (12 atoms, 432 k-points): 13 s on 16 vCPUs (AMD EPYC)."]}}